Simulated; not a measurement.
{"formula": "NaMn3V4O12", "space_group": "C2/m", "property": "optical response and colour of a metal", "method": {"name": "r²SCAN+U (U = 1.7 eV on Mn and 1 eV on V)", "program": "dft", "known_error": "In our tests on 21 metals, its reflectance near 633 nm missed the measured one by 4 percentage points in the median, but by 19 to 28 in copper, TiN and AuAl₂, and in an earlier test by 38 in VN."}, "notes": ["The spectrum is that of independent particles, without local fields or spin–orbit coupling. The free electrons' damping isn't calculated, but taken as 0.1 eV. The transitions between bands are smeared by 0.1 eV, and their lifetimes, which would smooth peaks and dips, are left out.", "A reflectance is a flat surface's at normal incidence, and the colour is that of its mirror reflection in daylight. They and ε are means over polarisations. The film is free-standing and has that mean ε, and the sunlight is AM1.5G. The sphere is far smaller than the wavelength, and a value for a range is a mean over photon energy. The dip is the lowest clear local minimum from 390 to 750 nm, and its place is only rough.", "These are the figures of the magnetic order that is given, and can change much with that order. The plasma energy and colour can be far off if the moments are false.", "The remaining notes are on the crystal's structure and ground state.", "The crystal's structure is within 0.1 Å of space group Im-3.", "r²SCAN+U can choose the wrong magnetic order, or give one to a crystal that really has none.", "With a U, an order of the d orbitals can distort a crystal far more than it really does."], "caution": "Some of these results are doubtful; see the notes after them.", "values": {"unscreened_plasma_energy_of_free_electrons_eV": null, "lowest_plasmon_eV": null, "interband_onset_eV": null, "reflectance_percent": {"450 nm": 18, "550 nm": 13, "633 nm": 21, "650 nm": 23}, "permittivity_at_633_nm": {"ε1": 1.5, "ε2": 3.6}, "dip_in_reflectance": {"wavelength_nm": 520, "reflectance_percent": 12}, "interband_ε2": {"0.5 eV": 15, "0.75 eV": 9.1, "1 eV": 10, "1.25 eV": 9.0, "1.5 eV": 7.2, "2 eV": 3.2, "3 eV": 2.5, "5 eV": 5.9}, "colour_CIELAB": {"L*": 44, "a*": 13, "b*": -7, "C*": 15}, "sunlight_absorbed_by_an_opaque_piece_percent": 73, "daylight_through_a_10_nm_film_percent": 78, "absorption_of_a_small_sphere_in_water_um2_per_um3": {"400 to 700 nm": 10, "700 to 1350 nm": 11}, "mean_interband_ε2_from_800_to_2500_nm": 9.7}, "structure": {"cell": {"a": 10.368, "b": 7.376, "c": 7.32, "beta": 134.67}, "sites": [["Na", "2a", 0, 0, 0], ["Mn", "2b", 0, 0.5, 0], ["Mn", "2c", 0, 0, 0.5], ["Mn", "2d", 0, 0.5, 0.5], ["V", "4e", 0.25, 0.25, 0], ["V", "4f", 0.25, 0.25, 0.5], ["O", "4i", 0.3107, 0, 0.1288], ["O", "4i", 0.3131, 0, 0.5005], ["O", "8j", 0.0042, 0.1841, 0.313], ["O", "8j", 0.1847, 0.3065, 0.1789]], "relaxed_in": "r²SCAN+U (U = 1.7 eV on Mn and 1 eV on V)", "starting_structure": "a calculated one from the Materials Project"}, "ground_state": {"method": "r²SCAN+U", "program": "dft", "energy_above_hull_meV_per_atom": 40, "magnetic_order": "ferromagnetic", "kind_of_order_is_decided_in_this_method": false}, "notes_on_the_results": {"notes": ["In this method it is a semimetal, whose few free carriers depend on how the Fermi level is smeared. Their plasma energy comes out about 0.8 eV (1.2 along b, 0.7 at 9° from a and 0.5 nearly perpendicular to the ab plane), which is too rough to count as a value, and the plasmon gets none either.", "Up to 8 eV, the mean ε₂ of the transitions between bands has a local peak of 6.2 at 5.6 eV. It is already over 1 at 0.3 eV, the lowest energy that is looked at, so no onset is given.", "At 633 nm, by axis, ε is 0.30 + 4.6i at 13° from c, 1.4 + 4.4i at 58° from a and 2.7 + 2.0i along b. Depending on the polarisation, the reflectance runs from 11 to 28%, a contrast of 17 points.", "Between 0.5 and 5 eV, a small sphere of it in water absorbs with its most prominent peak at 1.95 eV, where its cross-section for each volume is 19 μm² per μm³ and ε is 0.29 + 4.7i for the polarisation that absorbs most. By 5 eV that cross-section has risen further, to 32. The sphere's plasmon needs ε₁ near −3.5 and a small ε₂.", "From 0.36 eV to 0.85 eV, ε₁ is negative for one polarisation and positive for another. But to count as hyperbolic it has to be larger in size than ε₂ in both, and no such range is 0.05 eV wide. Within that stretch it comes nearest at 0.60 eV, where ε is −7.1 + 18i along b and 14 + 8.3i at 17° from c.", "The remaining notes are on the crystal's structure and ground state.", "The crystal's relaxation began in space group Im-3 with 20 atoms in the primitive cell, and didn't keep that symmetry.", "The crystal comes out as a metal with its U, which suits insulators: a U favours moments, and an order of charges or orbitals that would open a gap can be missed."]}, "run_times": {"this_property": ["r²SCAN+U single point with independent-particle optics (20 atoms, 500 k-points, 103 empty bands, spin-polarised): 4.5 h on 16 vCPUs (AMD EPYC)."]}}